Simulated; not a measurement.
{"formula": "Cs2NaCeBr6", "space_group": "Fm-3m", "property": "magnetic ground state among collinear orders", "method": {"name": "r²SCAN+U (U = 1 eV on Ce)", "program": "dft", "known_error": "On oxides and halides of Ce and uranium we have tested it on only two measured magnets, which are too few to give its error."}, "notes": ["The moments are spins alone, and a site's is that within a sphere whose radius is about 0.4 of its atom's shortest bond.", "The electrons with a U may settle in several states, and this is the lowest that a search found in this cell. The moment on Ce is the spin alone, without the orbital moment, which opposes the spin and is usually larger.", "In our tests on UO₂, CeO₂ and CeF₃, the gap in r²SCAN+U was about 1 to 3 eV too narrow (against the measured gaps in Chen and Kaltsoyannis, J. Phys. Chem. C 126, 11426, 2022; Lukens et al., Chemical Science, 2023; and Itoh et al., Journal of Luminescence, 2009)."], "caution": "Some of these results are doubtful; see the notes after them.", "values": {"magnetic_order": "ferromagnetic", "kind_of_order_is_decided_in_this_method": false, "net_moment_μB_per_formula_unit": 1.0, "magnetisation_T": 0.03, "site_moments_μB": {"Ce": 1.0}, "list_of_orders": [{"order": "spins opposed in 2/3 of the Ce–Ce pairs at 8.17 Å", "energy_meV_per_magnetic_atom": -0.1}, {"order": "spins opposed in half of the Ce–Ce pairs at 8.17 Å", "energy_meV_per_magnetic_atom": 0.0}, {"order": "parallel spins", "energy_meV_per_magnetic_atom": 0}, {"order": "no moments", "energy_meV_per_magnetic_atom": 982}]}, "structure": {"cell": {"a": 11.548}, "sites": [["Cs", "8c", 0.25, 0.25, 0.25], ["Na", "4a", 0, 0, 0], ["Ce", "4b", 0.5, 0.5, 0.5], ["Br", "24e", 0.2496, 0, 0]], "relaxed_in": "r²SCAN+U (U = 1 eV on Ce)", "starting_structure": "a calculated one from the Alexandria database"}, "ground_state": {"method": "r²SCAN+U", "program": "dft", "energy_above_hull_meV_per_atom": 2}, "notes_on_the_results": {"notes": ["By their coarse meshes of k-points, the list's energies can be several meV off.", "The magnetic order is undecided, since the lowest states are too close to rank with confidence. One of them has opposed spins and no net moment, and the values are for another. The spins lie 8.2 Å or more apart and hardly couple, so they would be paramagnetic at all but the lowest temperatures.", "This is the lowest state found from four collinear starts. The list's distances and energies, per Ce, are from rougher runs with fewer k-points, on the structure relaxed from parallel spins. With the full k-points, and relaxed only where that promised a gain, the best other state lies within 0.1 meV per Ce of it. In the list, the state at +982 is a metal."]}}